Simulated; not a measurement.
{"formula": "C5H9NO3", "space_group": "P2_1/c", "property": "relaxed structure and formation energy", "method": {"name": "r²SCAN+rVV10", "program": "dft", "known_error": "On molecular and organic crystals with hydrogen in our tests, none with a Hubbard U, it put 14 formation energies 0.1 eV per atom below their measured enthalpies, and made volumes 5% too small, on average. Its competing phases and elements may have used any of our builds. Put on one zero, their energies agreed within 0.13 meV per atom in nine of ten, but about one magnetic run in fifty ended in another state."}, "notes": ["The hull is built from a list of measured and predicted phases of these elements, in the same method. Most of those were relaxed by a learned potential and then loosely by DFT, which in a few left the potential's cell as it was.", "The formation energy leaves out zero-point energy, which matters with so much hydrogen, and in our tests those of compounds rich in N–H bonds lay 0.06 to 0.19 eV per atom below their measured enthalpies.", "The cohesive energy is relative to free atoms, and not to free molecules.", "An organic compound can lie far above the hull and still keep, since its bonds change only over high barriers.", "The groups are judged by their atoms' distances, and leave out bonds to metals.", "A label such as C1 counts that element's sites, in the structure's order.", "The formation energy is relative to graphite, H₂ molecules, O₂ molecules and N₂ molecules.", "In a crystal of molecules, the gap in r²SCAN+rVV10 was typically 35 to 45% narrower than by G₀W₀ in our tests."], "structure": {"cell": {"a": 8.669, "b": 6.764, "c": 12.213, "beta": 126.83}, "sites": [["C", "4e", 0.0327, 0.2334, 0.4525], ["C", "4e", 0.2391, 0.2253, 0.0019], ["C", "4e", 0.243, 0.5823, 0.4221], ["C", "4e", 0.2581, 0.2439, 0.8849], ["C", "4e", 0.38, 0.1451, 0.624], ["H", "4e", 0.0048, 0.5817, 0.0859], ["H", "4e", 0.0271, 0.2475, 0.5393], ["H", "4e", 0.148, 0.6782, 0.7404], ["H", "4e", 0.1498, 0.1605, 0.302], ["H", "4e", 0.2501, 0.5536, 0.5915], ["H", "4e", 0.3476, -0.0106, 0.5953], ["H", "4e", 0.3694, 0.1719, 0.7074], ["H", "4e", 0.4024, 0.2083, 0.4221], ["H", "4e", 0.5271, 0.1757, 0.6602], ["O", "4e", 0.1031, 0.631, 0.6492], ["O", "4e", 0.2282, 0.045, 0.8312], ["O", "4e", 0.2251, 0.7614, 0.4005], ["N", "4e", 0.2819, 0.4858, 0.5322]], "relaxed_in": "r²SCAN+rVV10", "before_relaxation": {"source": "a measured one from the Crystallography Open Database", "space_group": "P2_1/c", "cell": {"a": 9.004, "b": 7.065, "c": 12.391, "beta": 128.06}, "sites": [["C", "4e", 0.0301, 0.2327, 0.4476], ["C", "4e", 0.2312, 0.2226, 0.0014], ["C", "4e", 0.2467, 0.5748, 0.4312], ["C", "4e", 0.2534, 0.2354, 0.8884], ["C", "4e", 0.3709, 0.1529, 0.6237], ["H", "4e", 0.0024, 0.6056, 0.09], ["H", "4e", 0.0247, 0.2359, 0.5234], ["H", "4e", 0.142, 0.682, 0.73], ["H", "4e", 0.1556, 0.1851, 0.3138], ["H", "4e", 0.247, 0.535, 0.581], ["H", "4e", 0.3439, 0.0223, 0.5966], ["H", "4e", 0.3605, 0.1753, 0.6952], ["H", "4e", 0.3755, 0.2121, 0.4243], ["H", "4e", 0.4966, 0.1822, 0.6566], ["O", "4e", 0.1045, 0.6384, 0.6549], ["O", "4e", 0.2366, 0.0445, 0.8419], ["O", "4e", 0.2369, 0.7455, 0.4134], ["N", "4e", 0.2702, 0.4785, 0.5329]]}}, "values": {"formation_energy_eV_per_atom": -0.469, "energy_above_hull_meV_per_atom": 149, "cohesive_energy_eV_per_atom": 4.52, "band_gap_eV": 5.92, "gap_is_direct": false, "least_direct_gap_eV": 5.98, "density_g_per_cm3": 1.52, "volume_Å3_per_atom": 7.96, "magnetic_order": "none", "covalent_groups_of_non_metals_per_formula_unit": {"C5H9NO3": 1}, "dimensions_of_bonding": 0, "is_polar": false, "nearest_neighbours_Å": {"H–O": 0.99, "H–N": 1.02, "C–H": 1.09, "C–O": 1.23, "C–N": 1.34}, "neighbours": {"C1 and C4": "2 H at 1.09 Å (109 to 110° apart), 1 O at 1.42 to 1.45 Å and 1 C at 1.53 to 1.54 Å (O–C–C 105 to 113°)", "C2": "1 N at 1.47 Å and 3 C (1 at 1.52, 1 at 1.53 and 1 at 1.54 Å)", "C3": "2 O at 1.23 and 1.35 Å and 1 N at 1.34 Å", "C5": "3 H at 1.09 Å and 1 C at 1.52 Å", "H1, H2, H4, H6, H7, H8 and H9": "1 C at 1.09 Å", "H3": "1 O at 0.99 Å, facing 1 O at 1.69 Å (O–H···O 175°)", "H5": "1 N at 1.02 Å, facing 1 O at 1.86 Å (N–H···O 158°)", "O1": "1 H at 0.99 Å and 1 C at 1.42 Å", "O2": "2 C at 1.35 and 1.45 Å (108° apart)", "O3": "1 C at 1.23 Å", "N": "1 H at 1.02 Å and 2 C at 1.34 and 1.47 Å (C–N–C 110°)"}, "lowest_mixture_of_other_formulas": [{"formula": "NH3·H2O", "space_group": "Pbca", "share_of_atoms": 0.389, "formation_energy_eV_per_atom": -0.675}, {"formula": "H2O", "space_group": "R-3", "share_of_atoms": 0.333, "formation_energy_eV_per_atom": -1.067, "structure_is_from": "the Materials Project"}, {"formula": "C", "share_of_atoms": 0.278}], "energy_above_that_mixture_meV_per_atom": 149}, "measured": ["Measured at 295 K: a = 9.004 Å, b = 7.065 Å, c = 12.391 Å and β = 128.06° (Eknoian et al., Acta Crystallographica C, 1998; COD 2007694). The relaxed volume is 7.6% smaller. In the measured cell, the relaxed fractional coordinates put every atom but H within 0.17 Å of its measured place, and every H within 0.27 Å. A measured place of H is often rough, above all where it was found with X-rays, which hardly see H and put it too near the atom that it is bonded to.", "Measured: volume 9.24 Å³/atom (150 K, diffraction)."], "notes_on_the_results": {"notes": ["DFT reaches this structure both by itself and after a learned potential has taken the relaxation's first steps. No distortion of lower symmetry was looked for, except any that an order of spins or orbitals brings, so the crystal may be unstable against one.", "Its volume ends 8% smaller than in the measured structure from which it began. The calculation leaves out thermal and zero-point expansion.", "The strongest bonds, judged by their lengths, form separate C₅H₉O₃N groups, and the shortest contact between those is H–O at 1.69 Å. Between atoms other than H it is O–O at 2.68 Å.", "Another structure of this formula, a measured one (COD 2225432) in space group P2_1/c too, made of separate C₅H₉O₃N molecules whose atoms are bonded differently, lies 114 meV per atom above the crystal.", "No moments survive from a start with parallel spins.", "The band gap is indirect, from the zone-boundary point k = (0, 0.5, 0) to Γ. The least direct gap lies at a point near k = (0.04, 0.17, −0.04). Here k is in the reciprocal axes of the conventional cell."]}, "run_times": {"relaxation_and_ground_state": ["The learned potential PET-MAD, first guess at the structure, which DFT may not use (72 atoms): 37 s on 4 vCPUs (AMD EPYC).", "r²SCAN+rVV10 single point, 2 runs (72 atoms, 18 k-points, spin-polarised): 14 to 23 s each on 16 vCPUs (Intel Xeon).", "r²SCAN+rVV10 relaxation, 4 runs (72 atoms): from 24 s (72 k-points, 2 steps) to 33 s (18 k-points, 14 steps) on 16 vCPUs (Intel Xeon), summing to 2.0 min.", "r²SCAN+rVV10 single point with band energies, 3 runs (72 atoms, 18 k-points): from 16 s (bands at 15 k-points) to 51 s (bands at 68 k-points) on 16 vCPUs (Intel Xeon), summing to 90 s.", "Together these used 68 vCPU-minutes."]}}